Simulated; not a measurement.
{"formula": "Ca3Cu2O5", "space_group": "Immm", "property": "lattice thermal conductivity", "of": {"temperature_K": 300}, "method": {"name": "the phonons' Boltzmann equation with three-phonon, four-phonon and isotope scattering but none by spins, and wave-like tunnelling between branches, on forces from r²SCAN", "program": "The DFT code, phono3py 4.13 and FourPhonon 1.3, with our own scripts for the force constants", "known_error": "In our test of r²SCAN near 300 K on 44 crystals that are bonded in three dimensions, it lay typically 13% above single crystals' measured values and 50% above polycrystals', and one in ten was off by a factor of 2. None of those was a metal or a magnet, or held hydrogen."}, "notes": ["The crystal is taken as perfectly ordered, and any mixing of its elements on one kind of site, as in a solid solution, would usually lower the conductivity, and greatly if their masses differ widely.", "The conductivity is a mean over directions, for the perfect lattice as it is at 0 K, whether or not that survives to this temperature.", "The force constants were fitted to the forces in 64 randomly displaced supercells, with Born charges found by perturbation theory with PBEsol+U, on the crystal as relaxed in that, with a U of 7 eV on Cu.", "The strongest bonds set the cubic forces' share, which says little of a loosely held atom.", "The carriers' medians are weighted by the heat that each mode carries, and that of the free path needn't be the product of the other two. These medians follow whichever modes still carry the heat, so more scattering can raise them.", "Branches are counted from the lowest at each wavevector.", "The phonons' mesh has 858 wavevectors, and a listed mode's share of the heat is that of all its equivalent wavevectors together. The modes nearest Γ also stand for the longer waves that the mesh misses, so their shares, and those of the lowest frequencies, depend on the mesh.", "Tunnelling between branches is in the conductivity, and is left out of the shares of the heat and of the medians.", "The grains' walls are taken to scatter every phonon. The values by axis within one grain have the bulk crystal's tunnelling.", "An element's sites are numbered in the order in which the structure lists them.", "The heat capacity and the diffusivity too are the vibrations' alone.", "Wavevectors q are in the reciprocal axes of the conventional cell.", "The remaining notes are on the crystal's structure and ground state.", "r²SCAN can choose the wrong magnetic order, or give one to a crystal that really has none."], "caution": "The crystal's structure or ground state is in some doubt; see the notes after the results.", "values": {"conductivity_W_per_m_K": 7.8, "conductivity_by_axis_W_per_m_K": {"a": 7.4, "b": 9.3, "c": 6.6}, "isotopically_pure_conductivity_W_per_m_K": 7.8, "conductivity_in_100_nm_grains_W_per_m_K": 6.0, "conductivity_by_axis_within_one_100_nm_grain_W_per_m_K": {"a": 6.6, "b": 7.1, "c": 4.3}, "frequency_below_which_heat_is_carried_in_100_nm_grains_cm-1": {"50%": 137, "90%": 287}, "percent_of_heat_by_the_lowest_three_branches_in_100_nm_grains": 46, "lattice_thermal_diffusivity_mm2_per_s": 2.7, "isochoric_heat_capacity_MJ_per_m3_K": 2.84, "heat_carriers": {"median_free_path_nm": 12, "median_speed_km_per_s": 3.8, "median_lifetime_ps": 3.6, "percent_of_heat_capacity_that_carries_half_the_heat": 2.0}, "frequency_below_which_heat_is_carried_cm-1": {"50%": 115, "90%": 270}, "percent_of_heat_by_frequency_cm-1": {"0 to 50": 19, "50 to 100": 26, "100 to 150": 20, "150 to 200": 13, "200 to 250": 9, "250 to 300": 5, "300 to 350": 2, "over 350": 4}, "percent_of_heat_by_branch": {"1": 11, "2": 28, "3": 18, "4": 5, "5": 6, "6": 4, "7 to 30": 27}, "modes_that_carry_the_most_heat": [{"branch": 2, "at": "q = (0, 0, 1/3)", "equivalent_wavevectors": 2, "frequency_cm-1": 29, "speed_km_per_s": 5.2, "lifetime_ps": 180, "percent_of_heat": 6.8}, {"branch": 2, "at": "q = (0, 1/11, 0)", "equivalent_wavevectors": 2, "frequency_cm-1": 40, "speed_km_per_s": 5.1, "lifetime_ps": 81, "percent_of_heat": 5.0}, {"branch": 3, "at": "q = (0, 1/11, 1/3)", "equivalent_wavevectors": 4, "frequency_cm-1": 83, "speed_km_per_s": 8.3, "lifetime_ps": 10, "percent_of_heat": 2.6}, {"branch": 3, "at": "q = (1/13, 1/11, 1/3)", "equivalent_wavevectors": 8, "frequency_cm-1": 88, "speed_km_per_s": 7.5, "lifetime_ps": 5.5, "percent_of_heat": 2.0}, {"branch": 3, "at": "q = (0, 0, 1/3)", "equivalent_wavevectors": 2, "frequency_cm-1": 45, "speed_km_per_s": 8.0, "lifetime_ps": 16, "percent_of_heat": 1.5}, {"branch": 2, "at": "q = (1/13, 1/11, 1/3)", "equivalent_wavevectors": 8, "frequency_cm-1": 55, "speed_km_per_s": 4.6, "lifetime_ps": 9.1, "percent_of_heat": 1.3}, {"branch": 3, "at": "q = (0, 1/11, 0)", "equivalent_wavevectors": 2, "frequency_cm-1": 65, "speed_km_per_s": 8.0, "lifetime_ps": 8.4, "percent_of_heat": 1.3}, {"branch": 3, "at": "q = (1/13, 0, 0)", "equivalent_wavevectors": 2, "frequency_cm-1": 51, "speed_km_per_s": 6.0, "lifetime_ps": 14, "percent_of_heat": 1.2}], "heat_capacity_weighted_anharmonic_linewidth_percent_of_frequency": 2.4, "cubic_forces_at_classical_thermal_displacements_percent_of_harmonic": 16, "four_phonon_percent_of_heat_carrying_phonons_scattering": 11, "tunnelling_percent_of_conductivity": 7}, "structure": {"cell": {"a": 3.215, "b": 3.801, "c": 19.801}, "sites": [["Ca", "2a", 0, 0, 0], ["Ca", "4i", 0, 0, 0.188], ["Cu", "4i", 0, 0, 0.4024], ["O", "2c", 0.5, 0.5, 0], ["O", "4i", 0, 0, 0.3046], ["O", "4j", 0.5, 0, 0.0961]], "relaxed_in": "r²SCAN", "starting_structure": "a calculated one, made by putting other elements into a structure from the Materials Project or the Crystallography Open Database and relaxing it with the learned potential PET-OMat"}, "ground_state": {"method": "r²SCAN", "program": "dft", "energy_above_hull_meV_per_atom": 4, "magnetic_order": "antiferromagnetic"}, "notes_on_the_results": {"notes": ["The forces are those of the antiferromagnetic state that was calculated, at 0 K. Its spins then have less symmetry than the crystal, so the fit averages the force constants over their domains, and misses the harmonic forces by 1.1%. Heat that the spins carry is left out, and so is their scattering of phonons. That scattering would lower the lattice's part, above all where the spins are disordered. In our test at 300 K, MnF₂, MnO and MnTe, and NiO and Fe₂O₃ with a U, came out at 0.7 to 1.4 times their measured conductivities, but Cr₂O₃ at 3.4 times.", "The conductivity would be 14% higher without four-phonon scattering, and 2% lower in the relaxation-time approximation.", "Our own correction for the longest sound waves, which phono3py's mesh samples poorly, gives 9% of the conductivity.", "Tunnelling isn't calculated again for the mean values without four-phonon scattering, with one isotope of each element and in grains, but is held at 0.57 W/(m K).", "By the fitted force constants, the lowest optical mode at Γ is 93 cm⁻¹, moving the atoms mostly along a, with 58% of its kinetic energy on O (43% on O1 and 12% on O2) and 41% on Ca (22% on Ca1 and 19% on Ca2); and the lowest mode of the waves that double the cell, at the zone-boundary point q = (0, 0, 1), is 49 cm⁻¹, moving the atoms mostly along a, with 42% of its kinetic energy on Cu, 31% on Ca (24% on Ca1) and 27% on O (17% on O1).", "A separate calculation of its harmonic spectrum, by frozen waves, found no imaginary mode at its own wavevectors.", "The remaining notes are on the crystal's structure and ground state.", "Without a U, the gap in r²SCAN of a compound with moments on an open d shell can be several times too narrow."]}, "run_times": {"this_property": ["Drawing of randomly displaced supercells: 2 s on 4 vCPUs (AMD EPYC).", "r²SCAN single point, 68 runs (spin-polarised): from 27 s (60 atoms, 12 k-points) to 2.6 min (100 atoms, 18 k-points) on 16 vCPUs (AMD EPYC), summing to 61 min.", "PBEsol+U single point, 4 runs (20 atoms, spin-polarised): from 9 s (36 k-points, light settings) to 16 s (48 k-points) on 4 vCPUs (AMD EPYC), summing to 51 s.", "PBEsol+U single point (20 atoms, 160 k-points, spin-polarised): 16 s on 16 vCPUs (AMD EPYC).", "PBEsol+U search for the lowest filling of the orbitals, 2 runs (20 atoms, 12 k-points, spin-polarised, light settings): 7 to 9 s each on 4 vCPUs (AMD EPYC).", "PBEsol+U relaxation (20 atoms, 48 k-points, spin-polarised, 6 steps): 18 s on 16 vCPUs (AMD EPYC).", "PBEsol+U single point with band energies, 4 runs (20 atoms, 160 k-points, spin-polarised): from 13 s (bands at 17 k-points) to 34 s (bands at 118 k-points) on 16 vCPUs (AMD EPYC), summing to 93 s.", "PBEsol+U DFPT permittivity and Born charges with their ground state (20 atoms, 100 k-points, 448-point k-mesh for the field's response in a reduced basis, spin-polarised): 14 min on 32 vCPUs (AMD EPYC).", "phono3py and FourPhonon, phonon Boltzmann transport with three-phonon scattering and randomly sampled four-phonon processes, after a fit of force constants to given forces (10 atoms, 858 three-phonon q-points): 3.9 min on 16 vCPUs (AMD EPYC).", "Together these used 25 vCPU-hours."]}}